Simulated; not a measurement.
{"formula": "MgZn2Se3", "space_group": "Cc", "property": "point defect", "of": {"defect": "F on Se's site", "site": ["Se", "4a", 0.37, 0.411, 0.1162]}, "method": {"name": "r²SCAN supercell at one k-point, searched from several starting structures in PBEsol, corrected for its size, and set against HSE06's band edges", "program": "VASP 6.6.1, with our DFT code for the band edges and the permittivity, and pydefect 0.10.1 for the correction"}, "notes": ["The remaining notes are on the crystal's structure and ground state.", "The gap in r²SCAN is typically 20 to 30% too narrow, by our tests."], "caution": "Some of these results are doubtful; see the notes after them.", "values": {"host_band_gap_eV": 2.78, "stable_charges": [1, -1], "transition_levels": [{"charges": "+1/-1", "above_valence_band_eV": 2.19, "below_conduction_band_eV": 0.6}], "formation_energy_with_fermi_level_at_valence_band_top_eV": {"+1": -0.24, "0": 2.42, "-1": 4.13}, "formation_energy_with_fermi_level_in_mid_gap_eV": 1.15, "growth_for_these_energies": {"favours_the_defect": "most", "chemical_potentials_from_elements_at_0_K_eV": {"F": -5.13, "Se": -1.7}, "in_equilibrium_with": ["the phases into which the crystal would decompose, in its place", "elemental Zn", "solid MgSe from the Materials Project", "solid ZnSe from the Materials Project", "solid MgF₂ from the Materials Project"]}, "capture_of_a_carrier": {"charge_before": -1, "captures": "hole", "zero_phonon_line_eV": 1.7, "relaxation_energy_eV": 0.77, "mean_phonon_energy_meV": 19, "huang_rhys_factor": 40.5, "classical_barrier_to_nonradiative_capture_eV": 0.28, "emission_peak_if_radiative_eV": 0.93, "emission_width_at_300_K_eV": 0.48}}, "structure": {"cell": {"a": 7.051, "b": 12.238, "c": 7.042, "beta": 109.34}, "sites": [["Mg", "4a", 0, 0.0856, 0], ["Zn", "4a", 0.0007, 0.2527, 0.5005], ["Zn", "4a", 0.0019, 0.4172, 0.0005], ["Se", "4a", 0.37, 0.411, 0.1162], ["Se", "4a", 0.3714, 0.2432, 0.629], ["Se", "4a", 0.3861, 0.0824, 0.1296]], "relaxed_in": "r²SCAN", "starting_structure": "a calculated one from the Alexandria database"}, "ground_state": {"method": "r²SCAN", "program": "our DFT code", "energy_above_hull_meV_per_atom": 13, "magnetic_order": "none"}, "notes_on_the_results": {"notes": ["Charges from +1 to −1 were calculated, in a supercell of 48 atoms whose images lie 10.8 Å apart. There, at one mean-value k-point, away from Γ, VASP relaxed 13 defect structures with PBEsol, and then, with r²SCAN, the best at each charge that the defect held. A relaxation stops, often at its first step in the second functional, once it is predicted to gain under 4 meV more in the first or 8 meV in the second, and that gain is counted. One that runs out of steps may have up to 50 meV left. The size correction (after Kumagai and Oba) uses a static permittivity of 8.4 to 8.5 by axis. Of three sites it is on the one that is lowest at a charge of +1, by 0.56 and 0.57 eV in PBEsol. Its other charges were started only there, and on another site its levels may differ.", "Aligned by the mean electrostatic potential, HSE06's valence-band top lies 0.34 eV below r²SCAN's, and its conduction-band bottom 0.13 eV above r²SCAN's, whose gap is 2.31 eV with the supercell's settings. Unless it is said below, a deep level stays put while those edges move, so its depth changes by that edge's shift.", "The level (+1/−1) takes more than one electron at once (negative U), and there the charge 0 lies 0.48 eV higher.", "At a charge of +1, it has 2 Mg at 1.91 Å, where Se had 2 Zn at 2.45 Å and 2 Mg at 2.56 Å (of which 2 Zn are now 3.53 to 3.61 Å away), and lies 0.9 Å off the site. At a charge of −1, it has 2 Mg at 1.87 Å, where Se had 2 Zn at 2.45 Å and 2 Mg at 2.56 Å (of which 2 Zn are now 3.07 Å away), and lies 1.3 Å off the site, and 2 Zn atoms have moved 0.8 to 0.9 Å towards the defect's site.", "These energies put the crystal 13 meV per atom above its competing phases of other formulas, which is within the functional's error, so it is taken as level with them, which narrows the chemical potentials' range or fixes them.", "At a charge of −1 the defect can capture a hole from the valence-band top, which frees 1.70 eV. The atoms then move, by 9.0 amu^½ Å in mass-weighted distance, and give 0.77 eV to phonons, so the emission peaks at 0.93 eV. Of that relaxation, 0.10 eV is the correction for the cell's size, mostly for the ions' polarisation beyond it. The motion and its forces are only those within the cell. By the forces that set off that motion, the phonons' mean energy is 19 meV, and so the Huang–Rhys factor is 40. That makes the band 0.29 eV wide at half its height in the cold, and 0.48 eV at 300 K. The two states' parabolas cross 0.28 eV up, which is the classical barrier to capture without light. Any error in HSE06's gap passes into these energies. This capture is at the level (0/−1), 1.70 eV above the valence-band top and 1.08 eV below the conduction-band bottom. That isn't among the levels above, since the state at a charge of 0 misses being stable by 0.48 eV where it comes nearest. In that state, with one unpaired electron and 45% of the atoms' spin on two Zn, it has 2 Mg at 1.90 Å, where Se had 2 Zn at 2.45 Å and 2 Mg at 2.56 Å (of which 2 Zn are now 3.09 to 3.18 Å away), and lies 1.0 Å off the site. Stiff modes rule the phonons' mean energy, so the Huang–Rhys factor is a lower bound. In our tests in GaN, this method's emission peaks were 0.15 to 0.9 eV too low.", "F₂ is taken as no richer than at 1000 K and 1 bar, and all else is at 0 K. With the Fermi level less than 0.24 eV above the valence-band top its energy is below zero, so it would form until it had pushed the Fermi level back.", "Only the nearest neighbours are listed, so longer bonds may be left out. HSE06 often makes so wide a gap too narrow, by a few tenths of an eV or, in the widest, by over 2 eV, so levels may lie further from one edge or both than is given, and one just inside the true gap may be missed. The edges' error also passes into the formation energies of charged states, and of those with a shallow or localised carrier."], "on_the_method": {"known_error": "Twenty donors' levels were 0.15 eV from measured ones on average, but the seven deeper than 0.1 eV were 0.4 off and the worst 1.4; formation energies were 0.5 eV off for Schottky and Frenkel pairs, nearly all in halides, and a like calculation of neutral oxygen vacancies was 0.8 eV off."}}, "run_times": {"this_property": ["Our DFT code, r²SCAN single point (12 atoms, 36 k-points): 13 s on 4 vCPUs (AMD EPYC).", "Our DFT code, HSE06 single point (12 atoms, 36 k-points): 69 s on 16 vCPUs (AMD EPYC).", "Our DFT code, r²SCAN single point with band energies (12 atoms, 4×4×4 k-mesh, bands at 4 k-points): 18 s on 4 vCPUs (AMD EPYC).", "Our DFT code, r²SCAN DFPT Γ-point phonons, permittivity and Born charges with their ground state (12 atoms, 60 k-points, 5×5×5 k-mesh for the density and further k-points of its own for the field's response): 1.8 min on 16 vCPUs (AMD EPYC).", "pydefect, finite-size charge corrections, 19 runs: 2 to 4 s each on 4 vCPUs (AMD EPYC), summing to 59 s.", "Its runs, timed or not, include those on the perfect crystal, and any on an element, but not those behind its hull of competing phases."]}}